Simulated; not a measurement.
{"formula": "Cu2ZnSnSe2S2", "space_group": "Fmm2", "property": "Raman spectrum", "method": {"name": "harmonic modes at Γ, from force constants, Born charges and Raman tensors by perturbation theory in r²SCAN, with Placzek's formula for a powder's areas at 532 nm and 300 K, off resonance", "program": "The DFT code, with our own scripts for the modes, their symmetries and their areas", "known_error": "In our tests on 40 insulators, half of 110 measured Raman lines were met within 1.4%, and nine in ten within 7%."}, "notes": ["Strongest means of largest area. Widths aren't calculated, and a narrow line may stand taller.", "Only a few kinds of bond are examined in naming a mode's motion, so it may also stretch others.", "The values leave out spin–orbit coupling.", "The remaining notes are on the crystal's structure and ground state.", "r²SCAN puts Cu's and Ag's filled d levels too high, so such a compound's gap is typically 0.6 to 1.1 eV too narrow, and can close."], "caution": "Some of these results are doubtful; see the notes after them.", "structure": {"cell": {"a": 7.794, "b": 7.877, "c": 11.151}, "sites": [["Cu", "8b", 0.25, 0.25, 0], ["Zn", "4a", 0, 0, 0.2283], ["Sn", "4a", 0, 0, 0.7349], ["Se", "8c", 0, 0.2388, 0.3705], ["S", "8d", 0.2447, 0, 0.1036]], "relaxed_in": "r²SCAN", "starting_structure": "a calculated one from the Materials Project"}, "values": {"lines_allowed_by_symmetry": 21, "strongest_line_cm-1": null, "strongest_line_percent_of_area": null, "strongest_line_efficiency_1e-9_per_cm_per_sr": null, "total_efficiency_1e-9_per_cm_per_sr": null, "lines": [{"frequency_cm-1": 63, "symmetry": "B1", "area_percent_of_strongest": null, "kinetic_energy_and_motion": "Cu 32%, Sn 26%, Zn 19%"}, {"frequency_cm-1": 70, "symmetry": "B2", "area_percent_of_strongest": null, "kinetic_energy_and_motion": "Cu 52%"}, {"frequency_cm-1": 73, "symmetry": "A2", "area_percent_of_strongest": null, "kinetic_energy_and_motion": "Cu 81%, Se 15%"}, {"frequency_cm-1": 86, "symmetry": "A1", "area_percent_of_strongest": null, "kinetic_energy_and_motion": "Zn 38%, Sn 37%, Se 20%"}, {"frequency_cm-1": 87, "symmetry": "B2", "area_percent_of_strongest": null, "kinetic_energy_and_motion": "Cu 43%, Se 30%, Sn 16%"}, {"frequency_cm-1": 102, "symmetry": "B1", "area_percent_of_strongest": null, "kinetic_energy_and_motion": "Cu 49%, Zn 21%, Sn 16%"}, {"frequency_cm-1": 146, "symmetry": "A1", "area_percent_of_strongest": null, "kinetic_energy_and_motion": "Cu 75%"}, {"frequency_cm-1": 146, "symmetry": "B2", "area_percent_of_strongest": null, "kinetic_energy_and_motion": "Cu 53%, Zn 26%"}, {"frequency_cm-1": 158, "symmetry": "B1", "area_percent_of_strongest": null, "kinetic_energy_and_motion": "Cu 47%, Zn 29%, Sn 18%"}, {"frequency_cm-1": 169, "symmetry": "B1", "area_percent_of_strongest": null, "kinetic_energy_and_motion": "Se 51%, Cu 45%"}, {"frequency_cm-1": 184, "symmetry": "A2", "area_percent_of_strongest": null, "kinetic_energy_and_motion": "Se 84%"}, {"frequency_cm-1": 193, "symmetry": "B2", "area_percent_of_strongest": null, "kinetic_energy_and_motion": "Se 57%, Zn 37%"}, {"frequency_cm-1": 205, "symmetry": "A1", "area_percent_of_strongest": null, "kinetic_energy_and_motion": "Se 73%, Zn 20%"}, {"frequency_cm-1": 217, "symmetry": "A1", "area_percent_of_strongest": null, "kinetic_energy_and_motion": "Se 62%, Sn 22%"}, {"frequency_cm-1": 228, "symmetry": "B2", "area_percent_of_strongest": null, "kinetic_energy_and_motion": "Se 53%, Sn 41%"}, {"frequency_cm-1": 259, "symmetry": "B2", "area_percent_of_strongest": null, "kinetic_energy_and_motion": "S 72%, Cu 21%; stretches Cu–S"}, {"frequency_cm-1": 272, "symmetry": "B1", "area_percent_of_strongest": null, "kinetic_energy_and_motion": "S 80%; stretches Zn–S"}, {"frequency_cm-1": 286, "symmetry": "A1", "area_percent_of_strongest": null, "kinetic_energy_and_motion": "S 83%; stretches Zn–S"}, {"frequency_cm-1": 294, "symmetry": "A2", "area_percent_of_strongest": null, "kinetic_energy_and_motion": "S 94%; stretches Cu–S"}, {"frequency_cm-1": 310, "symmetry": "B1", "area_percent_of_strongest": null, "kinetic_energy_and_motion": "S 83%, Sn 15%"}, {"frequency_cm-1": 316, "symmetry": "A1", "area_percent_of_strongest": null, "kinetic_energy_and_motion": "S 87%"}], "optical_modes_by_where_symmetry_allows_them": {"Raman": "3A2", "Raman and infrared": "6A1 + 6B1 + 6B2"}, "mean_electronic_permittivity": null}, "ground_state": {"method": "r²SCAN", "program": "dft", "energy_above_hull_meV_per_atom": 21, "magnetic_order": "none"}, "notes_on_the_results": {"notes": ["In r²SCAN the crystal has almost no gap, so any laser would be in resonance.", "In r²SCAN the least direct gap is only 0.14 eV, under our limit of 0.3 eV, below which the response to a field may not be converged.", "In r²SCAN the least direct gap is only 0.14 eV, under our limit of 0.7 eV, below which a response of third order depends strongly on the gap, and may not be converged. So the lines' areas, the permittivity and any longitudinal frequency are unsettled, and nothing that rests on them counts as a value.", "By the unsettled areas, the line of largest area, at 217 cm⁻¹ and of symmetry A1, has an efficiency of 180596 × 10⁻⁹ per cm and steradian, and 32% of the area of all the transverse lines. Together, they have 567730 × 10⁻⁹ per cm and steradian.", "In the vibration at 217 cm⁻¹, with the largest move of an atom taken as 0.1 Å, the first-order changes of length include +0.02 Å for Cu–S (2.28 Å long), +0.03 Å for Zn–S (2.36 Å long), +0.05 Å for Cu–Se (2.43 Å long), −0.06 Å for Zn–Se (2.46 Å long) and −0.13 Å for Sn–Se (2.55 Å long).", "With a least direct gap of only 0.14 eV in r²SCAN, the Raman strengths are rough, and in our test a gap of 1.2 eV gave ZnO the wrong strongest line. They grow fast as a gap narrows, so any error in the gap shows in them, and a laser of 2.33 eV that is near the real gap, or above it, gives other strengths, by resonance.", "Polar modes are given at their transverse frequencies, with only the Raman area that is scattered within about 15 cm⁻¹ of those. Their longitudinal and oblique waves scatter at other frequencies, up to 323 cm⁻¹, and are left out of the lines, the total and the shares.", "A separate calculation of its harmonic spectrum, by frozen waves, found no imaginary mode at its own wavevectors."]}, "run_times": {"this_property": ["r²SCAN DFPT Γ-point phonons with their ground state (8 atoms, 245 k-points): 50 s on 16 vCPUs (AMD EPYC).", "r²SCAN DFPT Γ-point phonons, permittivity and Born charges with their ground state (8 atoms, 245 k-points, 10×10×10 k-mesh for the density and further k-points of its own for the field's response): 92 s on 16 vCPUs (AMD EPYC).", "r²SCAN DFPT Raman tensors and χ⁽²⁾ with their ground state (8 atoms, 4×4×4 k-mesh, 9×9×9 k-mesh for the density and further k-points of its own for the field's response): 10 min on 16 vCPUs (AMD EPYC).", "Together these used 3.4 vCPU-hours."]}}